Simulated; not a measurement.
{"film": "amorphous In–Ga–Zn oxide (In:Ga:Zn = 4:1:1)", "defect": "an oxygen vacancy", "method": "Plane-wave PAW DFT in VASP 6.6.1, with the potentials In_d, Ga_d_GW, Zn, O and H, at 450 eV, in a periodic amorphous cell of about 72 metal atoms, made self-consistent at the one k-point (¼, ¼, ¼). Each run begins with a rough one in PBEsol, which in a charged cell gives a BRMIX warning, as it starts from neutral atoms. Every run is a single point at a structure that r²SCAN relaxed in our DFT code, in a cell that a learned potential had quenched. A defect's structure is a minimum from a search about one site. It needn't be the lowest there, nor its charge the stable one. The cell has one defect for about 100 O, and a uniform background cancels any charge. Its O are matched to the perfect film's by the least movement, which also names any vacant site, and a distance from the defect is from the nearest of that site and its H. r²SCAN and LAK are meta-GGAs, and HSE06 is a screened hybrid. A quadrupole coupling, as NMR sees it, is C_Q = eQV_zz/h, where V_zz is the largest principal value in size of the electric field gradient at the nucleus, with the atoms at rest and no spin. η is that tensor's asymmetry, from 0 to 1, and near 1 the sign of C_Q means little. Q is 2.85783 for ²H, −25.58 for ¹⁷O, 772 for ¹¹⁵In, 107 for ⁷¹Ga and 122 for ⁶⁷Zn, in mb (Pyykkö, Mol. Phys. 116, 1328, 2018), the last good to 8%. The cores are frozen, so their polarisation is left out. The atoms described are any H, any hydroxyl's O, the nearest metal to any H on metal and, where electrons are trapped, the nearby metal or pair of metals whose spheres gain most s electrons in r²SCAN. Beside an H, those must also match the metals that hold the electrons in our DFT code. If that leaves no O or no metal, the most changed one is added, which is that within 4 Å whose 1s level the defect moves most, up or down. In, Ga and Zn count as bonded to O within 2.65, 2.35 and 2.5 Å, and to H within 2.45, 2.2 and 2.25, and H to O within 1.3.", "film's_making": "The film is modelled by 7 cubic, periodic and stoichiometric cells of 174 atoms, with no surface and no hydrogen of their own. A learned potential cooled each from a melt, at 10 K/ps from 1,900 to 700 K, at no pressure. 1 more of this film's cells was dropped for beginning to crystallise. r²SCAN relaxed the cells to zero pressure, though a cube keeps a shear stress of about 1 GPa, and aged them: it put a vacancy (neutral, and +2) or a proton at each O, or a hydride beside each metal atom, relaxed, undid that and relaxed again, and kept any form that was over 0.04 eV lower with no O–O or metal–metal bond. A wider search can still find lower ones. A sputtered or ALD film isn't made so, and its structure may differ.", "known_errors": "Against PySCF's r²SCAN with all electrons in 11 small molecules, the gradients at In, Ga and Zn were on average 10 to 12% too small with the usual potentials, and 2 to 4% with semicore ones, which free the next s and p shells. With either they were about 4% too small at O, and 3% too large at H. In four cells of amorphous InGaZnO₄, semicore potentials raised In's by 10%, Ga's by 9% and Zn's by 4%. No value here is corrected for that. In five defects' cells with the usual potentials, a cutoff of 600 eV or four k-points moved an element's in r²SCAN by under 1% on average. No larger cell was tried, and no second code has repeated a film.", "lab_check": "Against seven measured couplings of Zn, Ga and O in crystalline oxides and hydroxides, r²SCAN's median miss was 20%, which misses our bar of 15%, LAK's 20% and HSE06's 18%. r²SCAN's were 20 to 26% too small at three Ga, 43% at the one Zn, and up to 17% too large at three O. With semicore potentials, which we tried afterwards, its median miss was 18%. We found none at In or H, or in a film.", "series": "Quadrupole couplings: oxygen vacancies in amorphous In–Ga–Zn oxide (In:Ga:Zn = 4:1:1)", "cell": {"name": "cell 5, site 103", "atoms_with_no_defect": "In48 Ga12 Zn12 O102", "side_Å": 13.17, "film's_density_g/cm³": 6.37}, "charge": "+2", "metals_about_the_vacant_site_in_the_perfect_film": "In2Zn", "atoms_within_4_Å_of_the_defect_or_described_below,_by_their_numbers_in_this_cell,_xyz_in_Å": "the vacant site: 0.00 0.00 0.00; O 74: 1.49 0.33 0.19; Zn 71: 0.73 1.13 -1.37; In 23: 0.93 -1.70 -0.13; O 160: -0.49 -1.37 1.59; In 1: -2.11 -0.82 -0.02; O 94: -0.93 -2.05 -1.12; O 111: -2.39 0.82 1.34; O 144: -0.59 0.75 -2.78; O 87: -0.34 2.81 -0.97; O 92: 0.08 2.23 2.06; In 29: -0.92 0.50 2.90; In 47: -1.61 2.69 0.65; In 12: 2.19 1.63 1.84; O 168: 1.83 -1.90 -2.10; O 125: 2.41 2.16 -1.78; O 158: -3.41 -0.09 -1.43; O 72: 2.52 -2.83 0.56; O 110: 2.45 -0.22 3.05; In 41: -2.26 1.96 -2.60", "about_this_form": ["The perfect film here is a lower form of the cell, to which the search for this defect led."], "nuclei": [{"nucleus": "¹⁷O of atom 160", "is": "the most changed O within 4 Å", "neighbours_(and_how_many_O_each_metal_has)": "In at 2.18 Å (5 O), In at 2.26 Å (5 O), In at 2.31 Å (6 O), In at 2.35 Å (5 O)", "from_the_defect_Å": 2.15, "in_the_perfect_film": "Ga at 2.01 Å (6 O), In at 2.14 Å (5 O), In at 2.19 Å (6 O)", "moved_from_there_Å": 1.08, "in_the_perfect_film_in_r²SCAN": {"C_Q_MHz": 3.02, "η": 0.83}, "C_Q_MHz": {"r²SCAN": 2.23, "LAK": 2.08, "HSE06": 2.35}, "η": {"r²SCAN": 0.32, "LAK": 0.29, "HSE06": 0.33}}, {"nucleus": "⁶⁷Zn of atom 71", "is": "the most changed metal within 4 Å", "neighbours": "O at 1.92, 1.97, 2.02 and 2.03 Å; nearest metal In at 2.91 Å", "from_the_defect_Å": 1.92, "in_the_perfect_film": "O at 1.89, 1.93, 2.01 and 2.05 Å; nearest metal In at 2.92 Å", "moved_from_there_Å": 0.1, "in_the_perfect_film_in_r²SCAN": {"C_Q_MHz": 21.4, "η": 0.93}, "C_Q_MHz": {"r²SCAN": -20.9, "LAK": -21.2, "HSE06": -22.2}, "η": {"r²SCAN": 0.43, "LAK": 0.45, "HSE06": 0.43}}], "other_atoms_within_4_Å": {"columns": "the atom (and its neighbours), its distance from the defect in Å, C_Q in MHz in the perfect film in r²SCAN, the same here in r²SCAN, LAK and HSE06, and η here in r²SCAN", "rows": ["O 74 (In2Zn, was In2Ga) 1.54 4.18 5.10 4.79 5.35 0.97", "In 23 (5 O, was 4 O) 1.95 -319 -152 -149 -159 0.81", "In 1 (5 O) 2.27 -186 287 284 304 0.45", "O 94 (In2Ga) 2.51 4.77 5.25 4.82 5.50 0.48", "O 111 (In4) 2.86 2.00 2.16 2.06 2.24 0.52", "O 144 (InGaZn) 2.94 5.21 5.91 5.52 6.13 0.04", "O 87 (In2Zn, was In3Zn) 2.99 -4.15 -4.43 -4.08 -4.73 0.66", "O 92 (In3Zn) 3.04 -3.16 -3.00 -2.88 -3.10 0.94", "In 29 (6 O) 3.08 164 249 245 259 0.27", "In 47 (5 O) 3.20 -224 -227 -225 -242 0.68", "In 12 (6 O, was 5 O) 3.29 -187 85 84 89 0.72", "O 168 (In2Ga) 3.38 5.30 5.39 5.05 5.57 0.57", "O 125 (InGaZn) 3.70 4.39 -3.62 -3.40 -3.79 0.68", "O 158 (In4, was In3) 3.70 2.69 2.19 1.98 2.36 0.66", "O 72 (In2Ga) 3.83 5.09 5.31 4.91 5.56 0.19", "O 110 (In3Ga) 3.92 1.24 1.70 1.59 1.80 0.28", "In 41 (5 O) 3.96 -215 -210 -208 -223 0.96"]}, "run_times": ["r²SCAN ground state, with core levels and field gradients, in VASP, 2 runs (173 to 174 atoms): 634 to 896 s each on 16 vCPUs (AMD EPYC, Intel Xeon).", "LAK ground state, with core levels and field gradients, in VASP (173 atoms): 708 s on 16 vCPUs (AMD EPYC).", "HSE06 ground state, with core levels and field gradients, in VASP (173 atoms): 3,008 s on 16 vCPUs (AMD EPYC)."]}